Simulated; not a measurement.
{"formula": "Ge3As2Te6", "space_group": "R3m", "property": "optical response and colour of a metal", "method": {"name": "r²SCAN+rVV10", "program": "dft", "known_error": "In our tests on 21 metals, its reflectance near 633 nm missed the measured one by 4 percentage points in the median, but by 19 to 28 in copper, TiN and AuAl₂, and in an earlier test by 38 in VN."}, "notes": ["The spectrum is that of independent particles, without local fields or spin–orbit coupling. The free electrons' damping isn't calculated, but taken as 0.1 eV. The transitions between bands are smeared by 0.1 eV, and their lifetimes, which would smooth peaks and dips, are left out.", "A reflectance is a flat surface's at normal incidence, and the colour is that of its mirror reflection in daylight. They and ε are means over polarisations. The film is free-standing and has that mean ε, and the sunlight is AM1.5G. The sphere is far smaller than the wavelength, and a value for a range is a mean over photon energy.", "Local fields would change ε most for light polarised perpendicular to its layers."], "caution": "Some of these results are doubtful; see the notes after them.", "structure": {"cell": {"a": 4.1, "c": 62.439}, "sites": [["Ge", "3a", 0, 0, 0], ["Ge", "3a", 0, 0, 0.0969], ["Ge", "3a", 0, 0, 0.2733], ["As", "3a", 0, 0, 0.5476], ["As", "3a", 0, 0, 0.823], ["Te", "3a", 0, 0, 0.1855], ["Te", "3a", 0, 0, 0.3565], ["Te", "3a", 0, 0, 0.4644], ["Te", "3a", 0, 0, 0.6303], ["Te", "3a", 0, 0, 0.7403], ["Te", "3a", 0, 0, 0.9065]], "relaxed_in": "r²SCAN+rVV10", "starting_structure": "a calculated one from the Alexandria database"}, "values": {"unscreened_plasma_energy_of_free_electrons_eV": null, "polarisation_of_plasmon_and_onset": "none, as they are those of the mean ε", "lowest_plasmon_eV": null, "interband_onset_eV": null, "reflectance_percent": {"450 nm": 76, "550 nm": 74, "633 nm": 72, "650 nm": 72}, "permittivity_at_633_nm": {"ε1": -16, "ε2": 48}, "interband_ε2": {"0.5 eV": 43, "0.75 eV": 42, "1 eV": 50, "1.25 eV": 62, "1.5 eV": 68, "2 eV": 46, "3 eV": 11, "5 eV": 5.2}, "plasmonic_quality_−ε1/ε2_at_633_nm": 0.33, "colour_CIELAB": {"L*": 89, "a*": -1, "b*": -1, "C*": 2}, "sunlight_absorbed_by_an_opaque_piece_percent": 30, "daylight_through_a_10_nm_film_percent": 9, "width_of_hyperbolic_range_eV": 0.0, "absorption_of_a_small_sphere_in_water_um2_per_um3": {"400 to 700 nm": 7.5, "700 to 1350 nm": 1.8}, "mean_interband_ε2_from_800_to_2500_nm": 53}, "ground_state": {"method": "r²SCAN+rVV10", "program": "dft", "energy_above_hull_meV_per_atom": 21, "magnetic_order": "none"}, "notes_on_the_results": {"notes": ["In this method it is a semimetal, whose few free carriers depend on how the Fermi level is smeared. Their plasma energy comes out about 1.4 eV (1.5 across c and 0.9 along c), which is too rough to count as a value, and the plasmon gets none either.", "Up to 8 eV, the mean ε₂ of the transitions between bands has a local peak of 68 at 1.5 eV. It is already over 1 at 0.3 eV, the lowest energy that is looked at, so no onset is given.", "At 633 nm, depending on the polarisation, it reflects 74% across c and 69% along c, a contrast of 5 points.", "The absorption of a small sphere of it in water has no strong, clear peak between 0.5 and 5 eV, but rises to 104 μm² per μm³ by 5 eV. The sphere's plasmon needs ε₁ near −3.5 and a small ε₂.", "From 7.18 eV to 7.43 eV, ε₁ is negative for one polarisation and positive for another, and that is the widest of several such stretches. But to count as hyperbolic it has to be larger in size than ε₂ in both, and no such range is 0.05 eV wide. Within that stretch it comes nearest at 7.28 eV, where ε is −1.7 + 4.1i across c and 0.11 + 4.3i along c.", "The remaining notes are on the crystal's structure and ground state.", "Spin–orbit coupling takes the ground state's density of states at the Fermi level from 0.08 to 0.05 per eV per atom."]}, "run_times": {"this_property": ["r²SCAN+rVV10 single point with independent-particle optics (11 atoms, 256 k-points, 83 empty bands): 69 min on 4 vCPUs (AMD EPYC)."]}}